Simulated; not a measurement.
{"step": "Co(CH3N(CH2)CH2CH2N(CH3)CH3)Cl2* → CoCl2* + CH3N(CH2)CH2CH2N(CH3)CH3*", "face": "CoSi₂(111)", "about": "Part of a network of reactions for the thermal atomic layer deposition of CoSi2 on itself. The slab was cut from the crystal at rev-vdW-DF2's lattice (a = 5.349 Å), and is 10.7 Å thick, with its lowest 50% of atoms held and Si outermost. In rev-vdW-DF2 it had the lowest surface energy of 18 endings of 9 low-index faces that aren't polar, each in its smallest cell, at chemical potentials midway between those of the film's equilibria with its two neighbouring solids. In rev-vdW-DF2's tests of this slab with Cl, CO and an adatom, a finer k-mesh than the energies' moved an energy of adsorption by up to 0.02 eV (1.6%), a wider cell (where the site was the same) by 0.01 eV (1.2%), and more held layers by 0.09 eV (7.5%), where the percentages are of those energies' mean size.", "method": "Plane-wave PAW DFT in our DFT code. rev-vdW-DF2 made the structures and vibrations, from starts that learned potentials proposed, and r²SCAN+rVV10, optB88-vdW and RPBE are single points on those structures. optB88-vdW is close kin to rev-vdW-DF2, so their agreement shows little, and RPBE has no dispersion, so it binds large fragments too weakly. A star marks what is adsorbed. Each fragment is alone in its cell on a clean face, where a film that grows is crowded and rough. Energies are electronic, with no zero-point energy unless they say so. The slab is Co48Si96, with its lowest 72 atoms held, in a cell of 1.49 nm² by 30 Å, with a dipole correction. Its k-mesh is 2×2 shifted for structures and 3×3 shifted for energies, which are extrapolated from a Gaussian smearing of 0.2 eV. Each energy had a search for lower electronic states. rev-vdW-DF2's also tested for a magnet, and the other methods have spin only where it found one. Wavenumbers are with the slab held still, so by the reduced mass the stretch of a bond to one of its atoms is too low, by up to about half where that atom is much the lighter. Reactants and products are each at their lowest found, and apart, from runs that aren't among those timed here. For a metal complex that any cycle doses, a whole silane, H2, O2, O3 and N2O, that is only among the forms in which it lands from the gas. Atoms count as bonded within 1.22 times the sum of their covalent radii plus 0.1 Å, and hollows of different stacking aren't told apart.", "search": "The learned potential PET-MAD began 32 scans, and refined the lowest, which it also tried at 24 other places. Another learned potential climbed from 32 copies of the lowest tops. DFT tried 3 of the lowest paths, and a lower one may exist. Moves between sites and conformers are taken to be faster than the step. One calculator jumped between all these structures, which is the likely cause of any warning on its trajectory's energy.", "known_errors": ["Against 15 barriers of small molecules on Ru, Rh, Ir and NiAl, derived from measurements (three are those of functionals that match molecular beams, one of them RPBE), the mean absolute error was 0.41 eV (46% of the mean size) in rev-vdW-DF2, 0.50 (55%) in r²SCAN+rVV10, 0.35 (39%) in optB88-vdW and 0.16 (18%) in RPBE. On average rev-vdW-DF2 put the 7 from the gas 0.56 eV (77%) too low, the 5 splittings on the surface 0.29 eV (31%) too low and the 3 recombinations 0.28 eV (22%) too high. In rev-vdW-DF2, 29 differences between them of over 0.2 eV (0.87 on average) were 58% off, and 86% had the right sign. So rev-vdW-DF2 missed our pass mark (0.2 eV and 25%, with differences under 50% off and 85% right in sign). RPBE met it. Trends between faces are barely tested. No measured case had a halogen, a precursor or a large ligand, or was on Mo or a silicide.", "In all 26 whole reactions that were checked against tabulated enthalpies (of metal halides, carbonyls and RuO₄), all four methods put the way from the gaseous precursor to the film too far uphill, by a mean 1.6 to 1.9 eV a molecule (47% to 57% of the mean size). Their spread doesn't show this error, and how it's shared among the steps is unknown.", "A random 162 steps were searched again on PET-MAD alone, about three times as hard and from another seed. In rev-vdW-DF2 its top was over 0.1 eV lower (about 14% of a typical barrier) in 24, and that much higher in 11. Only 10 of the lower ones were converged saddles that lead to the products, and those were at most 0.5 eV lower.", "As a test of the program alone, VASP made r²SCAN+rVV10 single points on the same structures for 1099 steps of smaller fragments without spin. Its barriers differed from our DFT code's by a mean 0.004 eV (0.6% of their mean size), and by at most 0.03."], "outcome": "The top is a saddle that was converged on DFT's forces, with a negative curvature along its mode. DFT relaxations from its two sides gave the structures before and after it. Those could stop at 0.05 eV/Å, so either may be a shelf and no true minimum. The saddle's mode hardly changes the reacting Co–N distance, so it's mainly another motion, such as a turn, a slide or an approach to the slab.", "top_above_the_reactants_eV": {"rev-vdW-DF2": 0.18, "r²SCAN+rVV10": -0.01, "optB88-vdW": 0.23, "RPBE": 0.09, "range": "0.24 eV, 188% of their mean size (0.24 eV without RPBE)"}, "reaction_energy_eV": {"rev-vdW-DF2": -0.49, "r²SCAN+rVV10": -0.56, "optB88-vdW": -0.37, "RPBE": -0.54, "range": "0.19 eV, 39% of their mean size (0.19 eV without RPBE)", "signs": "agree"}, "rates": {"about": "By transition-state theory, at kT/h over the highest in free energy of the top and the two sides, with no tunnelling, diffusion or count of equivalent paths. Where two fragments meet, a constant is per site, and is to be multiplied by both coverages. The adsorbate's atoms vibrate harmonically on a rigid slab, with imaginary modes and those under 50 cm⁻¹ raised to that, which understates the entropy of what is loosely bound.", "°C": [200, 300, 400], "forward": {"rev-vdW-DF2_zero_point_change_to_the_top_eV": -0.05, "rev-vdW-DF2_prefactor_over_the_top_at_300_°C_per_s": "7.0e+12", "log10_rate_constant_per_s": {"rev-vdW-DF2": [11.3, 11.6, 11.8], "r²SCAN+rVV10": [13.0, 13.1, 13.1], "optB88-vdW": [10.9, 11.3, 11.5], "RPBE": [12.4, 12.5, 12.6], "range": [2.1, 1.8, 1.6], "range_without_RPBE": [2.1, 1.8, 1.6]}}, "backward": {"rev-vdW-DF2_zero_point_change_to_the_top_eV": -0.04, "rev-vdW-DF2_prefactor_over_the_top_at_300_°C_per_s": "1.8e+13", "log10_rate_constant_per_s": {"rev-vdW-DF2": [6.5, 7.7, 8.6], "r²SCAN+rVV10": [7.4, 8.6, 9.4], "optB88-vdW": [7.3, 8.4, 9.2], "RPBE": [7.0, 8.1, 8.9], "range": [0.9, 0.9, 0.8], "range_without_RPBE": [0.9, 0.9, 0.8]}}}, "in_rev-vdW-DF2": {"apart": {"Co(CH3N(CH2)CH2CH2N(CH3)CH3)Cl2*": "Co to 3 Co and 4 Si; C to 1 Si; N to 1 Si; Cl to 1 Si (×2)", "CoCl2*": "Co to 3 Co and 4 Si; Cl to 1 Si (×2)", "CH3N(CH2)CH2CH2N(CH3)CH3*": "C to 1 Co; N to 1 Si (×2)"}, "along_the_path": {"before": {"eV_against_the_top_on_the_structures_mesh": -0.18, "parting_Co1–N5_Å": 2.3, "bonded": "Co to 3 Co and 4 Si; C to 1 Si; N to 1 Si; Cl to 1 Si (×2)"}, "top": {"eV_against_the_top_on_the_structures_mesh": 0.0, "parting_Co1–N5_Å": 3.17, "bonded": "Co to 3 Co and 4 Si; C to 1 Si; N to 1 Si; Cl to 1 Si (×2)"}, "after": {"eV_against_the_top_on_the_structures_mesh": -0.5, "parting_Co1–N5_Å": 3.43, "bonded": "Co to 3 Co and 4 Si; C to 1 Co; N to 1 Si (×2); Cl to 1 Si (×2)"}}, "at_the_top": {"bonds_to_the_slab_Å": {"Co1–Si(s)": [2.36, 2.38, 2.38, 2.4], "Co1–Co(s)": [2.61, 2.62, 2.64], "C2–Si(s)": [2.03], "N16–Si(s)": [2.25], "Cl25–Si(s)": [2.27], "Cl26–Si(s)": [2.29]}, "own_bonds_Å": {"C2–N5": 1.46, "N5–C6": 1.46, "N5–C10": 1.46, "C10–C13": 1.52, "C13–N16": 1.49, "N16–C17": 1.48, "N16–C21": 1.48, "Co1–Cl25": 2.4, "Co1–Cl26": 2.33}, "bader_charge_e": -1.51, "bader_charges_e": {"Co1": 0.15, "C2": -0.24, "N5": -0.97, "C6": 0.33, "C10": 0.33, "C13": 0.28, "N16": -1.03, "C17": 0.28, "C21": 0.28, "Cl25": -0.64, "Cl26": -0.62}, "work_function_eV": {"clean": 5.15, "with_it": 4.08}, "d_band_centre_of_the_bonded_atoms_when_clean_eV": -1.25, "moment_of_the_cell_μB": 0.47, "largest_move_of_a_slab_atom_Å": 0.15, "wavenumbers_cm-1": "50 65 69 84 87 100 111 126 145 150 159 169 172 181 193 214 239 239 267 269 283 302 324 359 391 430 450 498 516 675 783 797 858 972 999 1005 1033 1059 1075 1082 1094 1124 1146 1156 1189 1228 1251 1270 1296 1332 1376 1383 1392 1406 1412 1417 1422 1428 1437 1439 1443 1446 1452 2823 2843 2877 2897 2911 2918 2942 2973 2979 2996 3004 3027 3029 3038 3044", "structure_Å": "Co1 0.00 0.00 0.85; C2 -2.02 -2.78 1.73; H3 -2.83 -2.05 1.89; H4 -2.43 -3.79 1.90; N5 -0.88 -2.49 2.60; C6 -1.26 -1.91 3.89; H7 -1.88 -1.03 3.73; H8 -1.82 -2.64 4.51; H9 -0.36 -1.60 4.44; C10 0.01 -3.63 2.70; H11 0.04 -4.11 1.71; H12 -0.41 -4.39 3.40; C13 1.42 -3.20 3.08; H14 1.54 -2.15 2.81; H15 1.61 -3.30 4.17; N16 2.48 -3.96 2.37; C17 3.78 -3.37 2.76; H18 3.89 -3.43 3.86; H19 3.82 -2.32 2.44; H20 4.59 -3.92 2.27; C21 2.46 -5.39 2.75; H22 1.50 -5.84 2.45; H23 3.27 -5.92 2.24; H24 2.59 -5.48 3.85; Cl25 1.91 0.22 2.29; Cl26 -1.23 1.36 2.28; Si(s) 0.01 -0.06 -1.56; Co(s) 1.05 1.80 -0.72; Co(s) -2.12 -0.06 -0.69; Co(s) 1.05 -1.91 -0.63; Si(s) -1.14 1.91 0.06; Si(s) 2.25 -0.06 0.06; Si(s) -1.13 -1.95 0.10; Si(s) 2.21 -3.81 0.14"}}, "notes": ["Whatever has over nine atoms other than H is in a wider cell than the rest. Each energy is taken against its own cell's clean slab."], "doubts": ["Some of these results are doubtful; see the notes after them."], "notes_on_the_results": {"doubts": ["On a rigid slab the saddle has no imaginary mode, so its lowest one is left out of the rates."]}, "run_times": ["a search for a fragment's poses with the learned potential PET-MAD (170 atoms): 1,453 s on 16 vCPUs (Intel Xeon).", "a search for a step's saddles with the learned potential PET-MAD (170 atoms): 3,856 s on 16 vCPUs (AMD EPYC).", "rev-vdW-DF2 search for a saddle and its ends in our DFT code, with the learned potential PET-MAD choosing the steps, 2 runs (170 atoms): 1,867 to 35,406 s each on 16 vCPUs (AMD EPYC, Intel Xeon).", "rev-vdW-DF2 relaxation of a slab in our DFT code (144 atoms): 66 s on 16 vCPUs (AMD EPYC).", "rev-vdW-DF2 single point on a slab in our DFT code, with a search for lower electronic states, 2 runs (144 atoms): 41 to 635 s each on 16 vCPUs (AMD EPYC).", "r²SCAN+rVV10 single point on a slab in our DFT code, with a search for lower electronic states (144 atoms): 256 s on 16 vCPUs (AMD EPYC).", "optB88-vdW single point on a slab in our DFT code, with a search for lower electronic states (144 atoms): 76 s on 16 vCPUs (AMD EPYC).", "RPBE single point on a slab in our DFT code, with a search for lower electronic states (144 atoms): 65 s on 16 vCPUs (AMD EPYC).", "searches for saddles and their ends with a learned potential, and not DFT (170 atoms): 13 s on one shared H100.", "rev-vdW-DF2 single point on a slab in our DFT code, with a search for lower electronic states (170 atoms): 428 s on 32 vCPUs (AMD EPYC).", "r²SCAN+rVV10 single point on a slab in our DFT code, with a search for lower electronic states (170 atoms): 434 s on 32 vCPUs (AMD EPYC).", "optB88-vdW single point on a slab in our DFT code, with a search for lower electronic states (170 atoms): 384 s on 32 vCPUs (AMD EPYC).", "RPBE single point on a slab in our DFT code, with a search for lower electronic states (170 atoms): 1,972 s on 32 vCPUs (Intel Xeon).", "rev-vdW-DF2 force constants of an adsorbate by finite differences in our DFT code, 5 runs (170 atoms): 1,695 to 2,967 s each on 16 vCPUs (AMD EPYC, Intel Xeon)."]}